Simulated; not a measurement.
{"formula": "Sr3Al2O5Cl2", "space_group": "P2_12_12_1", "property": "relaxed structure and formation energy", "method": {"name": "r²SCAN", "program": "dft", "known_error": "On oxides and halides in our tests, it missed measured formation enthalpies by 0.07 eV per atom and volumes by 1% on average. Its competing phases and elements may have used any of our builds. Put on one zero, their energies agreed within 0.13 meV per atom in nine of ten, but about one magnetic run in fifty ended in another state."}, "notes": ["The hull is built from a list of measured and predicted phases of these elements, in the same method. Most of those were relaxed by a learned potential and then loosely by DFT, which in a few left the potential's cell as it was.", "A label such as Sr1 counts that element's sites, in the structure's order.", "The formation energy is relative to fcc Sr (ferromagnetic in r²SCAN, unlike the real metal; the moments lower that metal by about 8 meV per Sr atom), fcc Al, O₂ molecules and Cl₂ molecules.", "Our list of phases has no other structure of this formula, so none was compared.", "The gap in r²SCAN is typically 20 to 30% too narrow, by our tests."], "structure": {"cell": {"a": 9.423, "b": 9.415, "c": 9.426}, "sites": [["Sr", "4a", -0.0027, 0.2377, 0.4111], ["Sr", "4a", 0.0889, 0.9815, 0.7481], ["Sr", "4a", 0.2369, 0.5888, 0.4888], ["Al", "4a", 0.0984, 0.0929, 0.1004], ["Al", "4a", 0.0956, 0.8988, 0.4064], ["O", "4a", 0.0016, 0.9797, 0.9925], ["O", "4a", 0.0196, 0.4972, 0.9894], ["O", "4a", 0.0161, 0.7361, 0.3569], ["O", "4a", 0.1429, 1.0073, 0.2614], ["O", "4a", 0.2445, 0.8563, 0.5126], ["Cl", "4a", 0.1831, 0.2883, 0.6882], ["Cl", "4a", 0.2047, 0.6764, 0.8008]], "relaxed_in": "r²SCAN", "before_relaxation": {"source": "a measured one from the Crystallography Open Database", "space_group": "P2_12_12_1", "cell": {"a": 9.422, "b": 9.422, "c": 9.422}, "sites": [["Sr", "4a", 0.0038, 0.2408, 0.4113], ["Sr", "4a", 0.0888, 0.992, 0.7549], ["Sr", "4a", 0.2406, 0.5886, 0.4877], ["Al", "4a", 0.0957, 0.0933, 0.0981], ["Al", "4a", 0.0988, 0.8999, 0.4046], ["O", "4a", 0.007, 0.982, 0.996], ["O", "4a", 0.018, 0.503, 0.983], ["O", "4a", 0.018, 0.742, 0.356], ["O", "4a", 0.144, 0.998, 0.25], ["O", "4a", 0.249, 0.856, 0.499], ["Cl", "4a", 0.1896, 0.2969, 0.6838], ["Cl", "4a", 0.1967, 0.6842, 0.7964]]}}, "values": {"formation_energy_eV_per_atom": -3.206, "energy_above_hull_meV_per_atom": 0, "cohesive_energy_eV_per_atom": 5.65, "band_gap_eV": 4.96, "gap_is_direct": true, "least_direct_gap_eV": 4.96, "density_g_per_cm3": 3.71, "volume_Å3_per_atom": 17.42, "magnetic_order": "none", "dimensions_of_bonding": 3, "is_polar": false, "nearest_neighbours_Å": {"Al–O": 1.73, "Sr–O": 2.43, "O–Cl": 3.01}, "neighbours": {"Sr1": "4 O (3 at 2.45 to 2.53 and 1 at 2.93 Å), 4 Cl at 3.10 to 3.37 Å and 4 Al (1 at 3.32, 1 at 3.37 and 2 at 3.47 Å) [1 more O at 3.29 Å]", "Sr2": "4 O (3 at 2.45 to 2.53 and 1 at 2.91 Å), 4 Cl at 3.07 to 3.35 Å and 2 Al at 3.31 and 3.33 Å [1 more O at 3.32 Å]", "Sr3": "4 O at 2.43 to 2.79 Å, 4 Cl at 3.07 to 3.43 Å and 2 Al at 3.27 and 3.30 Å [1 more O at 3.43 Å]", "Al1 and Al2": "4 O at 1.73 to 1.77 Å [AlO₄ tetrahedron, angles 106 to 114°]", "O1 and O2": "1 Al at 1.73 Å and 3 Sr at 2.43 to 2.48 Å", "O3": "2 Al at 1.77 Å (149° apart) and 2 Sr at 2.53 and 2.79 Å", "O4 and O5": "2 Al at 1.76 to 1.77 Å (150 to 151° apart) and 2 Sr (1 at 2.53 and 1 at 2.91 to 2.93 Å)", "Cl1 and Cl2": "1 O at 3.01 to 3.03 Å and 6 Sr at 3.07 to 3.43 Å"}, "shortest_distances_of_other_pairs_Å": {"Al–Al": 3.41}, "lowest_mixture_of_other_formulas": [{"formula": "Sr6Al7O16Cl", "space_group": "I-42d", "share_of_atoms": 0.714, "formation_energy_eV_per_atom": -3.29, "structure_is_from": "the Materials Project"}, {"formula": "Sr4OCl6", "space_group": "P6_3mc", "share_of_atoms": 0.262, "formation_energy_eV_per_atom": -2.928, "structure_is_from": "the Materials Project"}, {"formula": "SrO", "space_group": "Fm-3m", "share_of_atoms": 0.024, "formation_energy_eV_per_atom": -2.976, "structure_is_from": "the Materials Project"}], "energy_above_that_mixture_meV_per_atom": -18}, "measured": ["Measured at an unlisted temperature: a = 9.422 Å, b = 9.422 Å and c = 9.422 Å (Leib and Müller-Buschbaum, Revue de Chimie Minerale 23, 760, 1986; COD 2002485). The relaxed volume is the same. In the measured cell, the relaxed fractional coordinates put every atom within 0.14 Å of its measured place.", "Measured: volume 17.43 Å³/atom (diffraction)."], "notes_on_the_results": {"notes": ["DFT reaches this structure both by itself and after a learned potential has taken the relaxation's first steps. No distortion of lower symmetry was looked for, except any that an order of spins or orbitals brings, so the crystal may be unstable against one.", "Through its 4 O and 4 Cl, each Sr shares faces with 4 Sr, edges with 4 Sr and 2 Al, and corners with 6 Sr and 2 Al. Through its 4 O, each Al shares edges with 3 Sr, and corners with 3 Sr and 3 Al (Al–O–Al 149 to 151°).", "The relaxed crystal is itself among the listed phases, one from the Materials Project, and the Materials Project or the COD lists a sample in its space group.", "No moments survive from a start with parallel spins.", "The band gap is direct, at Γ."]}, "run_times": {"relaxation_and_ground_state": ["The learned potential PET-MAD, first guess at the structure, which DFT may not use (48 atoms): 28 s on 4 vCPUs (AMD EPYC).", "r²SCAN single point, 3 runs (48 atoms): from 24 s to 36 s (both of those: 3×3×3 k-mesh, spin-polarised) on 16 vCPUs (AMD EPYC), summing to 92 s.", "r²SCAN relaxation, 2 runs (48 atoms, 3×3×3 k-mesh, 5 steps): 29 to 43 s each on 16 vCPUs (AMD EPYC).", "r²SCAN single point with band energies, 2 runs (48 atoms, 3×3×3 k-mesh): 23 s (bands at 4 k-points) and 56 s (bands at 42 k-points) on 16 vCPUs (AMD EPYC).", "Together these used 67 vCPU-minutes."]}}